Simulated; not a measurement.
{"pair": "Ge–Cd", "atomic_numbers": [32, 48], "series": ["Short-range repulsion between Ge and another atom", "Short-range repulsion between Cd and another atom"], "about": "The energy of two neutral atoms as they're pushed together, over that of the separate atoms in the same method. It sets how an ion scatters and slows in plasma etching, sputtering and implantation. Each value is that of the lowest electronic state found with the nuclei at rest. A real collision can be too fast to stay in that state, and can eject electrons, and in a solid the neighbours change the last few eV.", "method": "All-electron calculations in PySCF, spin-unrestricted, with scalar relativity (spin-free X2C), Gaussian nuclei, density fitting and no spin–orbit coupling. The basis is Dyall's uncontracted all-electron triple-zeta one, to which we added even-tempered diffuse functions, and d and f functions in its gaps. It has no counterpoise correction. Of the functionals, r²SCAN is the main one, and only ωB97M-V has a term for dispersion.", "search": "At each distance r²SCAN searched the spins and the numbers of filled σ, π, δ and φ orbitals, in the like double-zeta basis, with real orbitals and the symmetry C2v. It moved one electron at a time, tried the neighbouring distances' configurations and orbitals, and tried opposite spins on the two atoms. The other methods ranked up to twelve of its configurations within 2 eV of its lowest, in that basis. Its own lowest few and each of theirs were then run in the triple-zeta basis, where each method gives its lowest. They all start from r²SCAN's orbitals, so they can miss a state that it puts higher or lacks, as where Hartree–Fock would part the two spins further, or slide into another of the same symmetry. No solution's stability was tested, so one may be a saddle point, and too high. For each free atom, up to eight within 2 eV were run in every method. A d-block atom was also run from every high-spin filling of its s and d orbitals, and of their hybrids. Under about 100 eV, Hartree–Fock then made a like search of its own for the pair, and gives the lower of its two results. MP2 and CCSD(T) weren't run on that search's states.", "correlated_methods": "CCSD(T) is unrestricted MP2 in the triple-zeta basis, plus the difference between CCSD(T) and MP2 in the double-zeta one, without its highest empty orbitals. For the pair it's the lowest over the configurations that are lowest in r²SCAN, ωB97M-V or MP2. A run with an amplitude over 0.6 has broken down, and isn't counted, for the pair or for an atom. CCSD(T) also needs the same Hartree–Fock determinant in both bases. So under 100 eV it isn't given where a jump in the difference between their MP2 correlation energies suggests otherwise, as at about 0.2% of points. MP2 and CCSD(T) correlate the outer 32 of the 80 electrons, and are given only at distances where a gap still lies between those and the rest. In MP2 tests of four heavy pairs that freeze shallow shells, that raised the repulsion by up to 4% at 20 to 110 eV, and by up to 16% at a few eV.", "formulas": "ZBL, Kr–C and Molière aren't calculations of this pair. They're the general screened Coulomb formulas that simulators of sputtering and implantation use, with the last two on Firsov's screening length, as in SDTrimSP's manual (Mutzke et al., report IPP 2019-02).", "numerical_checks": "A sample of 89 pairs was searched again, about twice as widely. Atoms with open d shells are the hardest to search, and there is one such atom in 39 of those pairs, and two in 14. Of the sample's 1845 distances, the second search was over 0.05 eV lower at 5 (at worst by 0.08 eV, for Mg–La at 2.2 Å, or 4% of its energy of 2.11 eV), and the first at 4 (at worst by 0.12 eV, for Br–Zr at 2 Å, or 7.1% of its energy of -1.67 eV). At 24 test geometries of 12 pairs, a much finer grid, exact integrals on the same density, and dropping fewer nearly dependent functions each moved r²SCAN's repulsion by at most 0.004 eV, and at most 0.7%.", "lab_check": "This sort of pair hasn't been checked against measurements, which we have only for pairs of noble gases. Pairs of noble gases missed our check against 26 curves of 14 pairs, which were fitted to the scattering of fast beams between 1954 and 1974, and mostly come from one review (Leonas, Sov. Phys. Usp. 15, 266 (1973)). At the middles of those curves, from 0.4 to 78 eV, r²SCAN's closest approach is off by a mean 5.4% (the mark was 5%, the signed mean is +3.7% and the worst 13%), CCSD(T)'s by 5.4% and the ZBL formula's by 9.7%. In its changes between pairs, of a mean 0.61 Å, r²SCAN is off by 21% (the mark was a third), with the right sign in 219 of the 222 over 0.1 Å.", "doubts": ["Some of these results are doubtful; see the notes after them."], "free_atoms_in_r²SCAN": {"Ge": {"spin": 2, "highest_filled_level_eV": -4.69}, "Cd": {"spin": 0, "highest_filled_level_eV": -5.84}}, "energies_eV": [{"distance_Å": 0.3, "r²SCAN": 9451.4, "LDA": 9428.4, "PBE0": 9446.7, "ωB97M-V": 9451.7, "Hartree–Fock": 9463.8, "ZBL": 9621.6, "Kr–C": 9252.3, "Molière": 9760.9}, {"distance_Å": 0.35, "r²SCAN": 6329.1, "LDA": 6310.1, "PBE0": 6325.2, "ωB97M-V": 6329.8, "Hartree–Fock": 6338.1, "ZBL": 6460.8, "Kr–C": 6214.6, "Molière": 6850.4}, {"distance_Å": 0.4, "r²SCAN": 4449.2, "LDA": 4433.3, "PBE0": 4445.9, "ωB97M-V": 4449.5, "Hartree–Fock": 4456.5, "ZBL": 4489.4, "Kr–C": 4308.8, "Molière": 4959.6}, {"distance_Å": 0.45, "r²SCAN": 3181.2, "LDA": 3169.0, "PBE0": 3179.2, "ωB97M-V": 3182.1, "Hartree–Fock": 3188.3, "ZBL": 3206.2, "Kr–C": 3065.0, "Molière": 3671.3}, {"distance_Å": 0.5, "r²SCAN": 2261.1, "LDA": 2251.6, "PBE0": 2259.6, "ωB97M-V": 2262.0, "Hartree–Fock": 2265.3, "ZBL": 2341.4, "Kr–C": 2227.0, "Molière": 2762.4}, {"distance_Å": 0.6, "r²SCAN": 1221.3, "LDA": 1214.8, "PBE0": 1220.8, "ωB97M-V": 1222.3, "Hartree–Fock": 1224.7, "ZBL": 1315.6, "Kr–C": 1237.4, "Molière": 1618.9}, {"distance_Å": 0.7, "r²SCAN": 718.8, "LDA": 713.9, "PBE0": 718.8, "ωB97M-V": 719.8, "Hartree–Fock": 722.5, "MP2": 718.4, "CCSD(T)": 719.2, "ZBL": 779.1, "Kr–C": 724.7, "Molière": 979.4}, {"distance_Å": 0.8, "r²SCAN": 444.3, "LDA": 440.2, "PBE0": 444.5, "ωB97M-V": 445.3, "Hartree–Fock": 448.2, "MP2": 444.0, "CCSD(T)": 444.9, "ZBL": 479.6, "Kr–C": 441.2, "Molière": 605.6}, {"distance_Å": 0.9, "r²SCAN": 280.6, "LDA": 277.1, "PBE0": 281.0, "ωB97M-V": 281.6, "Hartree–Fock": 285.6, "MP2": 280.4, "CCSD(T)": 281.6, "ZBL": 304.4, "Kr–C": 276.5, "Molière": 380.6}, {"distance_Å": 1.0, "r²SCAN": 174.9, "LDA": 172.3, "PBE0": 175.4, "ωB97M-V": 176.0, "Hartree–Fock": 178.5, "MP2": 174.6, "CCSD(T)": 175.6, "ZBL": 198.1, "Kr–C": 177.1, "Molière": 242.2}, {"distance_Å": 1.1, "r²SCAN": 108.8, "LDA": 106.8, "PBE0": 109.4, "ωB97M-V": 109.8, "Hartree–Fock": 111.6, "MP2": 108.5, "CCSD(T)": 109.3, "ZBL": 131.8, "Kr–C": 115.3, "Molière": 155.7}, {"distance_Å": 1.2, "r²SCAN": 68.34, "LDA": 66.7, "PBE0": 68.87, "ωB97M-V": 69.26, "Hartree–Fock": 70.89, "MP2": 68.05, "CCSD(T)": 68.75, "ZBL": 89.37, "Kr–C": 76.0, "Molière": 100.9}, {"distance_Å": 1.3, "r²SCAN": 43.42, "LDA": 42.06, "PBE0": 43.96, "ωB97M-V": 44.29, "Hartree–Fock": 45.8, "MP2": 43.21, "CCSD(T)": 43.85, "ZBL": 61.67, "Kr–C": 50.6, "Molière": 65.89}, {"distance_Å": 1.4, "r²SCAN": 27.8, "LDA": 26.63, "PBE0": 28.33, "ωB97M-V": 28.61, "Hartree–Fock": 30.1, "MP2": 27.65, "CCSD(T)": 28.25, "ZBL": 43.25, "Kr–C": 33.95, "Molière": 43.27}, {"distance_Å": 1.5, "r²SCAN": 17.81, "LDA": 16.78, "PBE0": 18.31, "ωB97M-V": 18.58, "Hartree–Fock": 20.05, "MP2": 17.75, "CCSD(T)": 18.26, "ZBL": 30.77, "Kr–C": 22.93, "Molière": 28.56}, {"distance_Å": 1.6, "r²SCAN": 11.32, "LDA": 10.39, "PBE0": 11.78, "ωB97M-V": 12.03, "Hartree–Fock": 13.46, "MP2": 11.41, "CCSD(T)": 11.77, "ZBL": 22.19, "Kr–C": 15.57, "Molière": 18.94}, {"distance_Å": 1.8, "r²SCAN": 4.188, "LDA": 3.452, "PBE0": 4.572, "ωB97M-V": 4.811, "Hartree–Fock": 6.037, "MP2": 4.325, "CCSD(T)": 4.424, "ZBL": 11.96, "Kr–C": 7.268, "Molière": 8.418}, {"distance_Å": 2.0, "r²SCAN": 1.035, "LDA": 0.456, "PBE0": 1.341, "ωB97M-V": 1.573, "Hartree–Fock": 2.525, "MP2": 1.246, "CCSD(T)": 1.43, "ZBL": 6.7, "Kr–C": 3.439, "Molière": 3.789}, {"distance_Å": 2.2, "r²SCAN": -0.311, "LDA": -0.765, "PBE0": -0.07, "ωB97M-V": 0.154, "Hartree–Fock": 0.855, "MP2": 0.038, "ZBL": 3.873, "Kr–C": 1.644, "Molière": 1.723}, {"distance_Å": 2.4, "r²SCAN": -0.801, "LDA": -1.163, "PBE0": -0.614, "ωB97M-V": -0.404, "Hartree–Fock": 0.106, "MP2": -0.193, "CCSD(T)": -0.396, "ZBL": 2.293, "Kr–C": 0.793, "Molière": 0.79}], "closest_approach": {"about": "The turning point of a head-on collision with that energy in the centre-of-mass frame, by interpolating each method's energies.", "values": [{"energy_eV": 1, "distance_Å": {"r²SCAN": 2.004, "LDA": 1.947, "PBE0": 2.035, "ωB97M-V": 2.061, "Hartree–Fock": 2.176, "MP2": 2.026, "CCSD(T)": 2.05, "ZBL": 2.731, "Kr–C": 2.336, "Molière": 2.339}, "formulas'_errors_in_%_of_r²SCAN's_distance": {"ZBL": 36.3, "Kr–C": 16.6, "Molière": 16.8}, "of_the_methods_but_Hartree–Fock": {"spread_in_%_of_r²SCAN's_distance": 5.7, "against_ZBL": "all stop the atoms closer together"}}, {"energy_eV": 3, "distance_Å": {"r²SCAN": 1.858, "LDA": 1.821, "PBE0": 1.878, "ωB97M-V": 1.892, "Hartree–Fock": 1.963, "MP2": 1.866, "CCSD(T)": 1.874, "ZBL": 2.296, "Kr–C": 2.037, "Molière": 2.059}, "formulas'_errors_in_%_of_r²SCAN's_distance": {"ZBL": 23.6, "Kr–C": 9.7, "Molière": 10.8}, "of_the_methods_but_Hartree–Fock": {"spread_in_%_of_r²SCAN's_distance": 3.8, "against_ZBL": "all stop the atoms closer together"}}, {"energy_eV": 10, "distance_Å": {"r²SCAN": 1.626, "LDA": 1.608, "PBE0": 1.636, "ωB97M-V": 1.642, "Hartree–Fock": 1.675, "MP2": 1.629, "CCSD(T)": 1.635, "ZBL": 1.86, "Kr–C": 1.716, "Molière": 1.757}, "formulas'_errors_in_%_of_r²SCAN's_distance": {"ZBL": 14.4, "Kr–C": 5.5, "Molière": 8.0}, "of_the_methods_but_Hartree–Fock": {"spread_in_%_of_r²SCAN's_distance": 2.1, "against_ZBL": "all stop the atoms closer together"}}, {"energy_eV": 30, "distance_Å": {"r²SCAN": 1.383, "LDA": 1.374, "PBE0": 1.387, "ωB97M-V": 1.389, "Hartree–Fock": 1.401, "MP2": 1.382, "CCSD(T)": 1.386, "ZBL": 1.508, "Kr–C": 1.431, "Molière": 1.488}, "formulas'_errors_in_%_of_r²SCAN's_distance": {"ZBL": 9.0, "Kr–C": 3.5, "Molière": 7.6}, "of_the_methods_but_Hartree–Fock": {"spread_in_%_of_r²SCAN's_distance": 1.1, "against_ZBL": "all stop the atoms closer together"}}, {"energy_eV": 100, "distance_Å": {"r²SCAN": 1.118, "LDA": 1.114, "PBE0": 1.119, "ωB97M-V": 1.12, "Hartree–Fock": 1.124, "MP2": 1.117, "CCSD(T)": 1.119, "ZBL": 1.171, "Kr–C": 1.134, "Molière": 1.202}, "formulas'_errors_in_%_of_r²SCAN's_distance": {"ZBL": 4.7, "Kr–C": 1.4, "Molière": 7.5}, "of_the_methods_but_Hartree–Fock": {"spread_in_%_of_r²SCAN's_distance": 0.6, "against_ZBL": "all stop the atoms closer together"}}, {"energy_eV": 300, "distance_Å": {"r²SCAN": 0.886, "LDA": 0.883, "PBE0": 0.886, "ωB97M-V": 0.886, "Hartree–Fock": 0.889, "MP2": 0.885, "CCSD(T)": 0.886, "ZBL": 0.903, "Kr–C": 0.882, "Molière": 0.952}, "formulas'_errors_in_%_of_r²SCAN's_distance": {"ZBL": 2.0, "Kr–C": -0.4, "Molière": 7.5}, "of_the_methods_but_Hartree–Fock": {"spread_in_%_of_r²SCAN's_distance": 0.4, "against_ZBL": "all stop the atoms closer together"}}, {"energy_eV": 1000, "distance_Å": {"r²SCAN": 0.636, "LDA": 0.635, "PBE0": 0.636, "ωB97M-V": 0.636, "Hartree–Fock": 0.637, "ZBL": 0.651, "Kr–C": 0.639, "Molière": 0.696}, "formulas'_errors_in_%_of_r²SCAN's_distance": {"ZBL": 2.4, "Kr–C": 0.4, "Molière": 9.4}, "of_the_methods_but_Hartree–Fock": {"spread_in_%_of_r²SCAN's_distance": 0.2, "against_ZBL": "all stop the atoms closer together"}}, {"energy_eV": 3000, "distance_Å": {"r²SCAN": 0.4586, "LDA": 0.458, "PBE0": 0.4585, "ωB97M-V": 0.4587, "Hartree–Fock": 0.4589, "ZBL": 0.4603, "Kr–C": 0.4533, "Molière": 0.4852}, "formulas'_errors_in_%_of_r²SCAN's_distance": {"ZBL": 0.4, "Kr–C": -1.2, "Molière": 5.8}, "of_the_methods_but_Hartree–Fock": {"spread_in_%_of_r²SCAN's_distance": 0.1, "against_ZBL": "all stop the atoms closer together"}}]}, "momentum_transfer_cross_section": {"about": "The classical scattering integral of 1 − cos θ over the impact area, at that energy in the centre-of-mass frame, by our own quadrature. A calculated curve counts only where it's positive, so the pair's attraction is left out. The nuclear stopping is the energy that the moving atom loses to one at rest, integrated over the impact area, and so is that area times half its loss in a head-on collision. It's for the elements' mean masses, and leaves out electronic stopping.", "values": [{"energy_eV": 100, "area_Å²": {"r²SCAN": 4.48, "LDA": 4.45, "PBE0": 4.49, "ωB97M-V": 4.5, "Hartree–Fock": 4.53, "MP2": 4.47, "CCSD(T)": 4.49, "ZBL": 5.01, "Kr–C": 4.66, "Molière": 5.17}, "formulas'_errors_in_%_of_r²SCAN's_area": {"ZBL": 11.8, "Kr–C": 4.0, "Molière": 15.2}, "nuclear_stopping": {"Ge on Cd": {"energy_in_the_laboratory_eV": 165, "eV_Å²": {"r²SCAN": 352.0, "ZBL": 393.0}}, "Cd on Ge": {"energy_in_the_laboratory_eV": 255, "eV_Å²": {"r²SCAN": 545.0, "ZBL": 609.0}}}}, {"energy_eV": 300, "area_Å²": {"r²SCAN": 2.9, "LDA": 2.89, "PBE0": 2.91, "ωB97M-V": 2.91, "Hartree–Fock": 2.92, "MP2": 2.9, "CCSD(T)": 2.91, "ZBL": 3.06, "Kr–C": 2.91, "Molière": 3.34}, "formulas'_errors_in_%_of_r²SCAN's_area": {"ZBL": 5.2, "Kr–C": 0.2, "Molière": 15.2}, "nuclear_stopping": {"Ge on Cd": {"energy_in_the_laboratory_eV": 494, "eV_Å²": {"r²SCAN": 684.0, "ZBL": 720.0}}, "Cd on Ge": {"energy_in_the_laboratory_eV": 764, "eV_Å²": {"r²SCAN": 1060.0, "ZBL": 1110.0}}}}, {"energy_eV": 1000, "area_Å²": {"r²SCAN": 1.59, "LDA": 1.58, "PBE0": 1.59, "ωB97M-V": 1.59, "Hartree–Fock": 1.59, "ZBL": 1.65, "Kr–C": 1.58, "Molière": 1.88}, "formulas'_errors_in_%_of_r²SCAN's_area": {"ZBL": 3.9, "Kr–C": -0.2, "Molière": 18.2}, "nuclear_stopping": {"Ge on Cd": {"energy_in_the_laboratory_eV": 1646, "eV_Å²": {"r²SCAN": 1250.0, "ZBL": 1290.0}}, "Cd on Ge": {"energy_in_the_laboratory_eV": 2548, "eV_Å²": {"r²SCAN": 1930.0, "ZBL": 2000.0}}}}, {"energy_eV": 3000, "area_Å²": {"r²SCAN": 0.835, "LDA": 0.833, "PBE0": 0.835, "ωB97M-V": 0.835, "Hartree–Fock": 0.836, "ZBL": 0.859, "Kr–C": 0.831, "Molière": 0.975}, "formulas'_errors_in_%_of_r²SCAN's_area": {"ZBL": 2.8, "Kr–C": -0.5, "Molière": 16.7}, "nuclear_stopping": {"Ge on Cd": {"energy_in_the_laboratory_eV": 4938, "eV_Å²": {"r²SCAN": 1970.0, "ZBL": 2020.0}}, "Cd on Ge": {"energy_in_the_laboratory_eV": 7643, "eV_Å²": {"r²SCAN": 3040.0, "ZBL": 3130.0}}}}]}, "electronic_states": {"about": "In r²SCAN. The screening is the energy as a share of the bare nuclei's repulsion. The spin is the excess of electrons with one spin over those with the other, or 2S. Where S² is well over S(S + 1), the determinant mixes several spin states, and its spin needn't be the true ground state's. Other methods' spins are given where their lowest configuration's differs. A dipole is positive if the second atom's end is. The next configuration's energy is over the lowest's, and is given only where one that was run lies within 1 eV. It has to differ in its numbers of σ, π, δ or φ electrons, or of doubly filled orbitals.", "values": [{"distance_Å": 0.3, "screening": 0.128, "electrons": "30 σ, 35 π, 12 δ, 3 φ", "spin": 2, "S²": 2.01, "highest_filled_level_eV": -4.62, "dipole_D": -1.43, "next_configuration_eV": 0.26, "starts_tried": 14}, {"distance_Å": 0.35, "screening": 0.1, "electrons": "30 σ, 36 π, 12 δ, 2 φ", "spin": 0, "S²": 1.0, "highest_filled_level_eV": -0.6, "dipole_D": -0.03, "spin_in_other_methods": {"LDA": 2, "PBE0": 2, "ωB97M-V": 2, "Hartree–Fock": 2}, "next_configuration_eV": 0.86, "starts_tried": 19}, {"distance_Å": 0.4, "screening": 0.0805, "electrons": "32 σ, 36 π, 12 δ", "spin": 0, "S²": 0.0, "highest_filled_level_eV": -4.06, "dipole_D": -1.89, "next_configuration_eV": 0.12, "starts_tried": 13}, {"distance_Å": 0.45, "screening": 0.0647, "electrons": "32 σ, 36 π, 12 δ", "spin": 0, "S²": 0.0, "highest_filled_level_eV": -6.62, "dipole_D": -1.75, "starts_tried": 7}, {"distance_Å": 0.5, "screening": 0.0511, "electrons": "32 σ, 36 π, 12 δ", "spin": 0, "S²": 0.0, "highest_filled_level_eV": -6.79, "dipole_D": -1.02, "starts_tried": 5}, {"distance_Å": 0.6, "screening": 0.0331, "electrons": "32 σ, 36 π, 12 δ", "spin": 0, "S²": 0.0, "highest_filled_level_eV": -6.11, "dipole_D": -1.66, "starts_tried": 5}, {"distance_Å": 0.7, "screening": 0.0228, "electrons": "32 σ, 36 π, 12 δ", "spin": 0, "S²": 0.0, "highest_filled_level_eV": -6.51, "dipole_D": -1.86, "starts_tried": 5}, {"distance_Å": 0.8, "screening": 0.0161, "electrons": "32 σ, 36 π, 12 δ", "spin": 0, "S²": 0.0, "highest_filled_level_eV": -7.01, "dipole_D": -1.11, "starts_tried": 6}, {"distance_Å": 0.9, "screening": 0.0114, "electrons": "32 σ, 36 π, 12 δ", "spin": 0, "S²": 0.0, "highest_filled_level_eV": -6.21, "dipole_D": 0.28, "next_configuration_eV": 0.83, "starts_tried": 9}, {"distance_Å": 1.0, "screening": 0.00791, "electrons": "33 σ, 35 π, 12 δ", "spin": 2, "S²": 2.01, "highest_filled_level_eV": -5.31, "dipole_D": -0.39, "next_configuration_eV": 0.61, "starts_tried": 11}, {"distance_Å": 1.1, "screening": 0.00541, "electrons": "34 σ, 34 π, 12 δ", "spin": 2, "S²": 2.01, "highest_filled_level_eV": -5.27, "dipole_D": -0.97, "next_configuration_eV": 0.12, "starts_tried": 11}, {"distance_Å": 1.2, "screening": 0.00371, "electrons": "34 σ, 34 π, 12 δ", "spin": 2, "S²": 2.01, "highest_filled_level_eV": -5.47, "dipole_D": -0.49, "next_configuration_eV": 0.57, "starts_tried": 10}, {"distance_Å": 1.3, "screening": 0.00255, "electrons": "34 σ, 34 π, 12 δ", "spin": 2, "S²": 2.01, "highest_filled_level_eV": -5.62, "dipole_D": -0.08, "next_configuration_eV": 0.92, "starts_tried": 10}, {"distance_Å": 1.4, "screening": 0.00176, "electrons": "34 σ, 34 π, 12 δ", "spin": 2, "S²": 2.01, "highest_filled_level_eV": -5.74, "dipole_D": 0.29, "starts_tried": 11}, {"distance_Å": 1.5, "screening": 0.00121, "electrons": "34 σ, 34 π, 12 δ", "spin": 2, "S²": 2.01, "highest_filled_level_eV": -5.6, "dipole_D": 0.62, "starts_tried": 13}, {"distance_Å": 1.6, "screening": 0.000819, "electrons": "34 σ, 34 π, 12 δ", "spin": 2, "S²": 2.01, "highest_filled_level_eV": -5.46, "dipole_D": 0.91, "starts_tried": 13}, {"distance_Å": 1.8, "screening": 0.000341, "electrons": "34 σ, 34 π, 12 δ", "spin": 2, "S²": 2.01, "highest_filled_level_eV": -5.2, "dipole_D": 1.42, "starts_tried": 14}, {"distance_Å": 2.0, "screening": 9.36e-05, "electrons": "34 σ, 34 π, 12 δ", "spin": 2, "S²": 2.01, "highest_filled_level_eV": -4.98, "dipole_D": 1.82, "starts_tried": 15}, {"distance_Å": 2.2, "screening": -3.09e-05, "electrons": "34 σ, 34 π, 12 δ", "spin": 2, "S²": 2.01, "highest_filled_level_eV": -4.78, "dipole_D": 2.1, "starts_tried": 16}, {"distance_Å": 2.4, "screening": -8.69e-05, "electrons": "34 σ, 34 π, 12 δ", "spin": 2, "S²": 2.01, "highest_filled_level_eV": -4.62, "dipole_D": 2.28, "starts_tried": 16}]}, "convergence_with_the_basis": [{"distance_Å": 0.45, "r²SCAN_eV": {"double_zeta": 3218.0, "triple_zeta": 3181.2, "quadruple_zeta": 3175.4}, "triple_over_quadruple_in_%": 0.2}, {"distance_Å": 0.9, "r²SCAN_eV": {"double_zeta": 283.3, "triple_zeta": 280.6, "quadruple_zeta": 279.6}, "triple_over_quadruple_in_%": 0.3}, {"distance_Å": 1.4, "r²SCAN_eV": {"double_zeta": 28.11, "triple_zeta": 27.8, "quadruple_zeta": 27.7}, "triple_over_quadruple_in_%": 0.4}, {"distance_Å": 1.8, "r²SCAN_eV": {"double_zeta": 4.306, "triple_zeta": 4.188, "quadruple_zeta": 4.168}, "triple_over_quadruple_in_%": 0.5}], "against_VASP": {"about": "How close VASP's PAW files can come. These are other runs than those above: r²SCAN without spin and with Fermi smearing of 0.3 eV, for the pair and its atoms, so that both codes treat spin and occupations alike. The values are free energies. VASP had its PBE-made files, a cubic box of 11 Å and the stated cutoff. Its error is against PySCF with all electrons, and includes those of its frozen cores, its overlapping spheres, its cutoff and its box, and that of PySCF's basis. The box's reached 3.5% in tests with Cs, at 3 eV. VASP's error is given as a percentage only where the all-electron repulsion is over 3 eV. A null is a run that didn't converge or finish, as VASP's may not where its spheres overlap far.", "values": [{"distance_Å": 1.0, "all_electrons_eV": 174.7, "VASP_eV": {"Ge and Cd at 400 eV": 84.67, "Ge_d and Cd at 400 eV": 158.0, "Ge_sv_GW and Cd_sv_GW at 900 eV": 222.6}, "error_in_%": {"Ge and Cd at 400 eV": -51.5, "Ge_d and Cd at 400 eV": -9.6, "Ge_sv_GW and Cd_sv_GW at 900 eV": 27.4}}, {"distance_Å": 1.1, "all_electrons_eV": 108.6, "VASP_eV": {"Ge and Cd at 400 eV": 59.35, "Ge_d and Cd at 400 eV": 99.95, "Ge_sv_GW and Cd_sv_GW at 900 eV": 128.1}, "error_in_%": {"Ge and Cd at 400 eV": -45.3, "Ge_d and Cd at 400 eV": -8.0, "Ge_sv_GW and Cd_sv_GW at 900 eV": 18.0}}, {"distance_Å": 1.2, "all_electrons_eV": 68.28, "VASP_eV": {"Ge and Cd at 400 eV": 42.53, "Ge_d and Cd at 400 eV": 63.86, "Ge_sv_GW and Cd_sv_GW at 900 eV": 75.67}, "error_in_%": {"Ge and Cd at 400 eV": -37.7, "Ge_d and Cd at 400 eV": -6.5, "Ge_sv_GW and Cd_sv_GW at 900 eV": 10.8}}, {"distance_Å": 1.3, "all_electrons_eV": 43.42, "VASP_eV": {"Ge and Cd at 400 eV": 30.83, "Ge_d and Cd at 400 eV": 41.27, "Ge_sv_GW and Cd_sv_GW at 900 eV": 45.94}, "error_in_%": {"Ge and Cd at 400 eV": -29.0, "Ge_d and Cd at 400 eV": -5.0, "Ge_sv_GW and Cd_sv_GW at 900 eV": 5.8}}, {"distance_Å": 1.4, "all_electrons_eV": 27.81, "VASP_eV": {"Ge and Cd at 400 eV": 22.23, "Ge_d and Cd at 400 eV": 26.92, "Ge_sv_GW and Cd_sv_GW at 900 eV": 28.57}, "error_in_%": {"Ge and Cd at 400 eV": -20.0, "Ge_d and Cd at 400 eV": -3.2, "Ge_sv_GW and Cd_sv_GW at 900 eV": 2.7}}, {"distance_Å": 1.5, "all_electrons_eV": 17.83, "VASP_eV": {"Ge and Cd at 400 eV": 15.71, "Ge_d and Cd at 400 eV": 17.62, "Ge_sv_GW and Cd_sv_GW at 900 eV": 18.07}, "error_in_%": {"Ge and Cd at 400 eV": -11.9, "Ge_d and Cd at 400 eV": -1.1, "Ge_sv_GW and Cd_sv_GW at 900 eV": 1.4}}, {"distance_Å": 1.6, "all_electrons_eV": 11.33, "VASP_eV": {"Ge and Cd at 400 eV": 10.73, "Ge_d and Cd at 400 eV": 11.46, "Ge_sv_GW and Cd_sv_GW at 900 eV": 11.47}, "error_in_%": {"Ge and Cd at 400 eV": -5.3, "Ge_d and Cd at 400 eV": 1.1, "Ge_sv_GW and Cd_sv_GW at 900 eV": 1.2}}, {"distance_Å": 1.8, "all_electrons_eV": 4.221, "VASP_eV": {"Ge and Cd at 400 eV": 4.295, "Ge_d and Cd at 400 eV": 4.413, "Ge_sv_GW and Cd_sv_GW at 900 eV": 4.28}, "error_in_%": {"Ge and Cd at 400 eV": 1.8, "Ge_d and Cd at 400 eV": 4.5, "Ge_sv_GW and Cd_sv_GW at 900 eV": 1.4}}, {"distance_Å": 2.0, "all_electrons_eV": 1.085, "VASP_eV": {"Ge and Cd at 400 eV": 1.131, "Ge_d and Cd at 400 eV": 1.154, "Ge_sv_GW and Cd_sv_GW at 900 eV": 1.102}}, {"distance_Å": 2.2, "all_electrons_eV": -0.252, "VASP_eV": {"Ge and Cd at 400 eV": -0.235, "Ge_d and Cd at 400 eV": -0.229, "Ge_sv_GW and Cd_sv_GW at 900 eV": -0.246}}]}, "notes_on_the_results": {"doubts": ["CCSD(T) gave no result at 2.2 Å, as it or its Hartree–Fock run didn't converge, or its frozen orbitals had no gap above them in the smaller basis.", "At 0.35 Å the outermost electron's level is bound by under 1 eV, if at all, so the basis may hold it too tightly."]}, "run_times": ["a free atom's levels in PySCF, in r²SCAN and then Hartree–Fock, to choose its frozen core, 2 runs (1 atoms): 3 s each on 16 vCPUs (AMD EPYC).", "all-electron runs of a free atom in PySCF: a search of its configurations in r²SCAN, and then LDA, PBE0, ωB97M-V, Hartree–Fock, MP2 and CCSD(T), 2 runs (1 atoms): 17 to 18 s each on 16 vCPUs (AMD EPYC).", "all-electron runs of the pair at each distance in PySCF: a search of its configurations in r²SCAN, and then LDA, PBE0, ωB97M-V, Hartree–Fock, MP2 and CCSD(T) (2 atoms): 3,729 s on 32 vCPUs (Intel Xeon).", "a search of the pair's configurations, in all-electron Hartree–Fock in PySCF (2 atoms): 1,376 s on 16 vCPUs (AMD EPYC).", "all-electron r²SCAN single points without spin in PySCF, of the pair and its atoms (2 atoms): 106 s on 16 vCPUs (Intel Xeon)."]}